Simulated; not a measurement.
{"material": "amorphous Al₉₃Sr₇ oxynitride with 30% N", "family": "amorphous high-κ oxides", "design": {"base": "Al", "second": "Sr", "second_percent": 7, "third": null, "third_percent": 0, "fourth": null, "fourth_percent": 0, "nitrogen": 30}, "nominal_atomic_percent": {"Al": 40.9, "N": 16.81, "O": 39.22, "Sr": 3.08}, "method": "One cell of this glass, which learned potentials quenched from the melt and DFT then relaxed. One cell's values scatter about the glass's. Springs kept the hot anions from pairing. So fast a quench leaves more disorder than a real glass has, and the composition may really crystallise or unmix. VASP then calculated the cells in r²SCAN+rVV10 at one k-point, without spin. A cell counts as relaxed if no force is over 0.15 eV/Å. A learned potential proposes how the ions follow a strain or a field, and directions in which it slides are pinned. That can leave one cell's modulus a fifth too high. The moduli are Voigt's averages, an upper bound. Neighbours are counted within 1.32 times the cation's usual distance to its three nearest anions, and their means are over the cations. The mean bond length averages each kind of bond's median. The formation energy is from the elements' crystals and molecules, whose runs had their own cutoff and k-meshes, with no correction. The electrons' responses are plain r²SCAN's. The spectrum is of independent electrons on a finer mesh, with the empty bands raised by HSE06's shift. Tauc's line is fitted where α is 30,000 to 200,000 per cm, and no gap is given where it ends well below the cells' lowest transitions. The index is at 633 nm, from ε∞ in a finite field, with that spectrum's dispersion.", "check_against_measurements": {"summary": "Against measurements on dense films and bulk glasses of oxides and oxynitrides, this method's mean error, and its root-mean-square error in a change, were: density 1% low and 5% (45 cases); Young's modulus 18% low and 21% (29 cases); index 1% high and 3% (34 cases); dielectric constant κ 3% low and 37% (76 cases); Tauc gap 13% low and 23% (31 cases, and 1 with no value). Over amorphous materials of all sorts, they were 1% high and 2% for 50 bond lengths, and 1% high and 13% for 53 coordination numbers. No formation energy or thermal conductivity was compared.", "properties": {"density": {"bar": "met", "least_change_taken_as_resolved": "12%"}, "Young's modulus": {"bar": "missed, with an error in a change of 21% (23% among films), against a bar of 11% and 64% for predicting no change", "least_change_taken_as_resolved": "26%"}, "refractive index": {"bar": "missed, with an error in a change of 4.1% among films, against a bar of 3.5% and 19% for predicting no change", "least_change_taken_as_resolved": "7%"}, "dielectric constant κ": {"bar": "missed, with an error in a change of 37% (45% among films), against a bar of 15% and 90% for predicting no change", "least_change_taken_as_resolved": "57%"}, "Tauc gap": {"bar": "missed, with an error in a change of 23%, against a bar of 9% and 39% for predicting no change", "least_change_taken_as_resolved": "26%"}, "mean bond length": {"bar": "missed, with an error in a change of 2.7% among films, against a bar of 2% and 22% for predicting no change", "least_change_taken_as_resolved": "4%"}, "mean coordination number": {"bar": "missed, with an error in a change of 13% (15% among films), against a bar of 10% and 69% for predicting no change", "least_change_taken_as_resolved": "17%"}}}, "atoms_in_the_cell": {"Al": 40, "N": 16, "O": 39, "Sr": 3}, "density_g_per_cm3": 3.285, "youngs_modulus_gpa": 181.782, "mean_coordination": 4.442, "mean_bond_length_angstrom": 1.922, "formation_energy_ev_per_atom": -2.619, "static_dielectric_constant": 8.712, "refractive_index": 1.826, "tauc_gap_ev": 4.375, "bulk_modulus_gpa": 129.349, "shear_modulus_gpa": 71.807, "electronic_dielectric_constant": 3.255, "hse06_gap_between_levels_at_gamma_ev": 3.948, "failures": [], "structure_from_the_learned_potential": {"cubic_cell_side_angstrom": 10.355, "positions_angstrom": {"Al": [[2.231, 4.537, 7.454], [2.278, 7.716, 3.076], [5.961, 5.966, 6.721], [6.596, 2.608, 0.562], [8.922, 4.783, 1.362], [4.287, 0.607, 9.11], [8.478, 1.678, 8.326], [9.89, 4.344, 4.149], [4.014, 6.649, 8.821], [0.557, 9.01, 5.188], [7.725, 9.854, 2.699], [9.575, 7.137, 3.22], [6.444, 2.194, 3.829], [3.616, 8.005, 5.862], [7.58, 8.184, 5.243], [9.016, 1.323, 5.02], [4.777, 2.951, 6.519], [7.072, 5.448, 3.745], [8.759, 9.245, 7.743], [2.126, 8.924, 0.155], [7.587, 3.775, 6.081], [10.103, 3.972, 7.389], [5.442, 0.302, 6.268], [2.086, 3.811, 2.235], [6.913, 10.045, 10.103], [9.122, 7.437, 9.53], [1.367, 7.496, 7.659], [0.489, 3.333, 9.883], [10.015, 9.372, 1.272], [9.523, 2.025, 2.005], [9.911, 6.462, 6.268], [2.557, 5.448, 5.016], [6.743, 5.61, 9.574], [3.132, 0.037, 4.207], [3.821, 3.591, 10.001], [5.035, 5.254, 1.175], [6.297, 8.319, 8.148], [1.796, 1.173, 0.494], [4.257, 1.504, 1.838], [1.334, 2.675, 4.843]], "N": [[5.898, 4.158, 10.282], [9.514, 7.74, 4.977], [9.212, 4.754, 5.991], [3.366, 6.961, 4.36], [1.519, 4.305, 3.945], [4.71, 7.303, 7.248], [7.072, 9.303, 6.685], [3.377, 4.572, 1.221], [4.514, 1.386, 7.499], [9.852, 7.597, 7.785], [9.971, 2.471, 3.885], [2.647, 0.049, 9.639], [7.868, 8.729, 9.339], [8.822, 5.46, 3.069], [6.076, 4.182, 6.93], [1.477, 6.006, 6.509]], "O": [[1.885, 8.725, 6.481], [5.961, 5.834, 2.497], [0.174, 1.894, 0.528], [8.211, 3.137, 1.378], [8.447, 5.88, 10.336], [3.413, 4.135, 6.088], [1.778, 9.227, 3.918], [5.758, 2.362, 2.243], [9.365, 3.121, 8.755], [8.902, 8.405, 2.228], [7.11, 3.749, 4.334], [2.923, 7.927, 1.416], [8.257, 2.134, 6.505], [9.572, 0.357, 8.213], [7.283, 1.414, 9.653], [6.861, 6.479, 5.232], [0.827, 6.886, 2.662], [4.646, 1.838, 0.091], [0.324, 4.265, 1.147], [6.904, 8.777, 3.802], [9.012, 0.383, 1.796], [5.432, 9.593, 9.17], [4.25, 9.608, 5.416], [5.43, 1.797, 5.181], [1.08, 3.079, 6.648], [1.255, 10.011, 1.365], [6.521, 10.034, 1.415], [7.007, 6.535, 8.096], [0.797, 4.716, 8.684], [3.48, 4.924, 8.722], [0.184, 8.164, 0.046], [10.058, 0.085, 5.607], [2.542, 2.09, 1.938], [4.106, 0.091, 2.789], [2.401, 1.366, 4.991], [2.195, 2.74, 9.651], [2.476, 7.565, 9.071], [7.673, 0.937, 3.919], [5.223, 6.63, 10.183]], "Sr": [[1.677, 0.773, 7.42], [1.579, 6.119, 0.43], [5.184, 8.22, 2.276]]}}, "structure_relaxed_by_dft": {"cubic_cell_side_angstrom": 10.345, "positions_angstrom": {"Al": [[2.227, 4.537, 7.45], [2.289, 7.707, 3.078], [5.947, 5.965, 6.719], [6.58, 2.591, 0.562], [8.898, 4.771, 1.357], [4.283, 0.599, 9.106], [8.47, 1.683, 8.306], [9.892, 4.353, 4.142], [4.003, 6.645, 8.82], [0.565, 9.013, 5.177], [7.713, 9.857, 2.703], [9.557, 7.141, 3.207], [6.439, 2.197, 3.828], [3.616, 8.002, 5.858], [7.548, 8.187, 5.232], [9.009, 1.332, 5.011], [4.77, 2.953, 6.515], [7.066, 5.448, 3.746], [8.743, 9.23, 7.742], [2.106, 8.899, 0.151], [7.579, 3.779, 6.075], [10.096, 3.977, 7.381], [5.444, 0.309, 6.268], [2.088, 3.783, 2.239], [6.914, 10.049, 10.088], [9.109, 7.418, 9.521], [1.36, 7.484, 7.655], [0.484, 3.324, 9.866], [9.998, 9.357, 1.274], [9.524, 2.035, 2.005], [9.896, 6.467, 6.254], [2.562, 5.443, 5.009], [6.721, 5.599, 9.567], [3.145, 0.037, 4.204], [3.828, 3.577, 9.989], [5.025, 5.232, 1.186], [6.286, 8.307, 8.149], [1.793, 1.16, 0.484], [4.261, 1.481, 1.836], [1.335, 2.666, 4.833]], "N": [[5.878, 4.145, 10.273], [9.491, 7.755, 4.967], [9.204, 4.755, 5.978], [3.374, 6.95, 4.36], [1.524, 4.3, 3.939], [4.702, 7.305, 7.246], [7.066, 9.302, 6.685], [3.37, 4.553, 1.229], [4.519, 1.394, 7.507], [9.835, 7.587, 7.778], [9.963, 2.479, 3.873], [2.649, 0.031, 9.625], [7.858, 8.717, 9.341], [8.811, 5.46, 3.063], [6.073, 4.182, 6.935], [1.467, 6.002, 6.495]], "O": [[1.88, 8.715, 6.479], [5.96, 5.832, 2.494], [0.172, 1.88, 0.515], [8.195, 3.123, 1.374], [8.424, 5.864, 10.322], [3.411, 4.136, 6.088], [1.796, 9.216, 3.919], [5.739, 2.371, 2.25], [9.356, 3.122, 8.744], [8.864, 8.384, 2.201], [7.102, 3.753, 4.331], [2.917, 7.907, 1.411], [8.25, 2.139, 6.494], [9.559, 0.353, 8.196], [7.278, 1.422, 9.627], [6.849, 6.477, 5.232], [0.827, 6.886, 2.679], [4.65, 1.826, 0.095], [0.307, 4.24, 1.155], [6.878, 8.761, 3.779], [9.028, 0.383, 1.838], [5.427, 9.576, 9.178], [4.246, 9.609, 5.428], [5.421, 1.804, 5.176], [1.078, 3.079, 6.636], [1.247, 9.994, 1.357], [6.524, 10.083, 1.41], [6.983, 6.533, 8.098], [0.799, 4.715, 8.681], [3.473, 4.92, 8.719], [0.183, 8.14, 0.052], [10.085, 0.118, 5.577], [2.548, 2.066, 1.934], [4.117, 0.063, 2.782], [2.428, 1.379, 4.981], [2.196, 2.731, 9.639], [2.457, 7.54, 9.069], [7.658, 0.933, 3.927], [5.21, 6.62, 10.179]], "Sr": [[1.69, 0.779, 7.41], [1.573, 6.091, 0.443], [5.2, 8.212, 2.176]]}}, "run_times": ["melt and quench on the learned potential PET-MAD-S 1.6 (with VASP's single points, to correct its pressure), 6 runs (98 to 100 atoms): 4,110 to 6,806 s each on 4 vCPUs (AMD EPYC, Intel Xeon).", "r²SCAN+rVV10 relaxation in VASP, 6 runs (98 to 100 atoms): 275 to 511 s each on 16 vCPUs (AMD EPYC, Intel Xeon).", "r²SCAN response to a field in VASP, 4 runs (98 to 100 atoms): 766 to 903 s each on 16 vCPUs (AMD EPYC).", "r²SCAN+rVV10 force constants in VASP, 4 runs (98 to 100 atoms): 467 to 873 s each on 16 vCPUs (AMD EPYC, Intel Xeon).", "r²SCAN+rVV10 elastic constants in VASP, 6 runs (98 to 100 atoms): 464 to 1,446 s each on 16 vCPUs (AMD EPYC, Intel Xeon).", "HSE06 levels in VASP, 4 runs (98 to 100 atoms): 77 to 100 s each on 16 vCPUs (AMD EPYC, Intel Xeon).", "r²SCAN optical spectrum in VASP, 4 runs (98 to 100 atoms): 294 to 561 s each on 16 vCPUs (AMD EPYC, Intel Xeon)."]}